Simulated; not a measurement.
{"case": "Sn in place of Ge or Si at the interface of SiO₂ on Si₀.₇₅Ge₀.₂₅(001)", "method": "The results below are calculated by density functional theory, and not measured. Each follows the name of its functional. The learned potential PET-MAD relaxed 333 starting structures. From its lowest, r²SCAN in our DFT code (PAW, 500 eV, Gaussian smearing of 0.1 eV) relaxed 19 to 0.02 eV/Å on a shifted 3×3 k-mesh, and gave the listed sites' values on 5×5. The slab has a dipole correction. Its two ends are held, at the distance that PET-MAD's relaxation or else the clean cell gave, unless r²SCAN's stress across it was over 0.3 GPa and so reset that. HSE06, also in our DFT code, ran on the whole cell at r²SCAN's structures. Its value is its difference from r²SCAN on 3×3, added to r²SCAN's. Taking that on 2×2 instead moves the energies and shifts that are given by up to 0.01 eV. For the lower density, only each region's lowest site, and any undistorted rival of a distorted one, were relaxed again by r²SCAN in a wider cell, with spin where they had it and values on 3×3. The meshes leave a change of under about 0.03 eV between the densities unresolved. A site has spin only where a moment is given. Nothing has spin–orbit coupling.", "check_against_measurements": "This method failed its check against measurements: at Si/SiO₂, r²SCAN missed six segregation energies from silicon's interior by 0.46 eV (root mean square), binding all five donors and acceptors 0.4 to 0.5 eV too weakly, and HSE06 did no better. Four energies that involve the oxide's interior put the dopant 2.5 to 4.6 eV too high there, and five potential steps missed measured changes in the band offset, mostly at unknown densities of dopant, by 1.06 eV, against 0.64 eV for guessing no change. No measurement tested the offsets themselves, which site is lowest, or any interface but SiO₂ on Si and on SiC.", "numerical_checks": "In 13 cases at insulators, r²SCAN single points in VASP came within 0.06 eV of our DFT code's for one segregation energy each and any shift, and a finer k-mesh moved those by up to 0.03 eV. A longer search found one lower site for that energy, of N by 0.18 eV, and a form of Se in Si that only a dense sheet can take.", "limits": "This is one ordered interface at 0 K, with one dopant atom in each cell. It has no steps, dislocations, vacancies, clusters or second phases, which can dominate a real sample, and nothing tests whether so much of the dopant would dissolve.", "interface": "Calculated figures here are r²SCAN's, unless another method is named. The slab has 29 Å of Si₀.₇₅Ge₀.₂₅(001), at r²SCAN's lattice constant (a = 5.495 Å), under 17 Å of SiO₂. The Si₀.₇₅Ge₀.₂₅ is an ordered stand-in for the random alloy, in which every atom has one Ge and three Si neighbours. Its planes come in pairs, alternately of pure Si and half Ge, and it ends in one plane of pure Si, so no Ge bonds to O. The oxide is one small network of SiO₄ tetrahedra, of about 2.2 g/cm³ on average, which stands in for the glass but repeats with the cell. The middle of its widest cage is about 3.0 Å from the nearest atom. No bond dangles, and hydrogen closes both outer faces. The cell has four Si atoms that bond both to O and to the semiconductor, with which they are counted. They lie in one plane, and each has two O neighbours. Two O atoms each bridge two of them. It is from 144 networks that were annealed by switching bonds under a model of springs. Of the denser ones, the learned potential PET-MAD picked and annealed four of low energy, and r²SCAN's energies chose among those. A real interface has many local structures, and this is only one. It was relaxed in r²SCAN with its top free, and its outer atoms at both ends are held from then on. Two dozen coolings of 3 ps with PET-MAD, which began at 700 to 1900 K, all returned to it.", "definitions": "The segregation energy is that of the cell with Sn on the lowest site found at the interface, less that with it on the lowest found in one side's interior, both in place of Ge or Si. It is negative where the dopant prefers the interface, which reaches from about 3.9 Å under the boundary to 2.7 Å over it. The boundary is the height at which Si₀.₇₅Ge₀.₂₅, below, meets SiO₂. The energies in sites count from that lowest site at the interface. Every cell is neutral and has one dopant, so in an interior too the dopants form a sheet. Its carriers can pass to the other side, 1 to 2 nm away, so that reference isn't a bulk crystal's at a set Fermi level. The shift, or potential step, is the rise that the dopant gives to the bands of SiO₂ against those of Si₀.₇₅Ge₀.₂₅, from the electrostatic potential at each side's deep atoms. Sn was also tried in place of O or as an interstitial, with DFT only where the potential put that near the lowest. Sites that replace different atoms are compared at the chemical potentials that the crystals Si, Ge and SiO₂ set, which is the oxygen-poor limit, with silica or germania in the quartz form.", "dopant_density_in_1e14_per_cm2": 1.66, "segregation_energy_eV": {"from the interior of Si₀.₇₅Ge₀.₂₅": {"r2SCAN": -0.12, "HSE06": -0.11}, "from the interior of SiO₂": {"r2SCAN": null, "HSE06": null}}, "potential_step_eV": {"r2SCAN": -0.01, "HSE06": -0.01}, "lowest_site_at_the_interface": {"relaxed_in": "r2SCAN", "place": "the third atomic layer of Si₀.₇₅Ge₀.₂₅", "sort": "in place of Ge", "height_over_the_boundary_A": -3.2, "neighbours": "3 Si at 2.53 to 2.56 Å and 1 Ge at 2.60 Å", "replaces_atom": 11}, "partition_energy_eV": {"inside SiO₂ less inside Si₀.₇₅Ge₀.₂₅": {"r2SCAN": null, "HSE06": null}}, "at_a_lower_density_in_r2SCAN": {"dopant_density_in_1e14_per_cm2": 0.83, "segregation_energy_eV": {"from the interior of Si₀.₇₅Ge₀.₂₅": -0.1, "from the interior of SiO₂": null}, "potential_step_eV": -0.01, "neighbours_at_the_interface": "3 Si at 2.54 to 2.56 Å and 1 Ge at 2.60 Å"}, "sites": [{"relaxed_in": "r2SCAN", "place": "the interior of Si₀.₇₅Ge₀.₂₅", "sort": "in place of Ge", "height_over_the_boundary_A": -12.8, "neighbours": "3 Si at 2.53 Å and 1 Ge at 2.56 Å", "replaces_atom": 37, "counts_as_the_interface": false, "energy_eV": {"r2SCAN": 0.14}}, {"relaxed_in": "r2SCAN", "place": "the interior of Si₀.₇₅Ge₀.₂₅", "sort": "in place of Si", "height_over_the_boundary_A": -11.4, "neighbours": "3 Si at 2.53 Å and 1 Ge at 2.56 Å", "replaces_atom": 36, "counts_as_the_interface": false, "energy_eV": {"r2SCAN": 0.12, "HSE06": 0.11}}, {"relaxed_in": "r2SCAN", "place": "the sixth atomic layer of Si₀.₇₅Ge₀.₂₅", "sort": "in place of Si", "height_over_the_boundary_A": -7.3, "neighbours": "3 Si at 2.53 Å and 1 Ge at 2.56 Å", "replaces_atom": 22, "counts_as_the_interface": false, "energy_eV": {"r2SCAN": 0.13}}, {"relaxed_in": "r2SCAN", "place": "the third atomic layer of Si₀.₇₅Ge₀.₂₅", "sort": "in place of Si", "height_over_the_boundary_A": -3.2, "neighbours": "3 Si at 2.52 to 2.54 Å and 1 Ge at 2.58 Å", "replaces_atom": 10, "counts_as_the_interface": true, "energy_eV": {"r2SCAN": 0.13}, "potential_step_eV": {"r2SCAN": 0.02}}, {"relaxed_in": "r2SCAN", "place": "the third atomic layer of Si₀.₇₅Ge₀.₂₅", "sort": "in place of Ge", "height_over_the_boundary_A": -3.2, "neighbours": "3 Si at 2.52 to 2.54 Å and 1 Ge at 2.57 Å", "replaces_atom": 9, "counts_as_the_interface": true, "energy_eV": {"r2SCAN": 0.11}, "potential_step_eV": {"r2SCAN": 0.01}}, {"relaxed_in": "r2SCAN", "place": "the third atomic layer of Si₀.₇₅Ge₀.₂₅", "sort": "in place of Si", "height_over_the_boundary_A": -3.2, "neighbours": "3 Si at 2.52 to 2.55 Å and 1 Ge at 2.57 Å", "replaces_atom": 12, "counts_as_the_interface": true, "energy_eV": {"r2SCAN": 0.06, "HSE06": 0.06}, "potential_step_eV": {"r2SCAN": 0.01, "HSE06": 0.01}}, {"relaxed_in": "r2SCAN", "place": "the third atomic layer of Si₀.₇₅Ge₀.₂₅", "sort": "in place of Ge", "height_over_the_boundary_A": -3.2, "neighbours": "3 Si at 2.53 to 2.56 Å and 1 Ge at 2.60 Å", "replaces_atom": 11, "counts_as_the_interface": true, "energy_eV": {"r2SCAN": 0.0, "HSE06": 0.0}, "potential_step_eV": {"r2SCAN": -0.01, "HSE06": -0.01}}, {"relaxed_in": "r2SCAN", "place": "the first atomic layer of Si₀.₇₅Ge₀.₂₅", "sort": "in place of Si", "height_over_the_boundary_A": -0.5, "neighbours": "2 O at 1.97 to 1.98 Å, 1 Si at 2.52 Å and 1 Ge at 2.57 Å", "replaces_atom": 3, "counts_as_the_interface": true, "energy_eV": {"r2SCAN": 1.7}, "potential_step_eV": {"r2SCAN": 0.51}}, {"relaxed_in": "r2SCAN", "place": "the interior of SiO₂", "sort": "in place of Si", "height_over_the_boundary_A": 7.0, "neighbours": "4 O at 1.92 to 1.93 Å", "replaces_atom": 104, "counts_as_the_interface": false, "energy_eV": {"r2SCAN": 4.47}, "raises_the_upper_ends_levels_against_the_lowers_by_eV": {"r2SCAN": -0.15}}, {"relaxed_in": "r2SCAN", "place": "the interior of SiO₂", "sort": "in place of Si", "height_over_the_boundary_A": 9.0, "neighbours": "4 O at 1.90 to 1.92 Å", "replaces_atom": 102, "counts_as_the_interface": false, "energy_eV": {"r2SCAN": 4.41, "HSE06": 4.46}}, {"relaxed_in": "r2SCAN", "place": "the interior of SiO₂", "sort": "in place of O", "height_over_the_boundary_A": 9.0, "neighbours": "2 Si at 2.60 to 2.62 Å", "replaces_atom": 146, "moved_off_that_site_A": 1.7, "largest_move_of_another_atom_A": 0.8, "counts_as_the_interface": false, "energy_eV": {"r2SCAN": 2.43}, "raises_the_upper_ends_levels_against_the_lowers_by_eV": {"r2SCAN": -0.33}}], "change_in_an_electrons_potential_energy": {"about": "In r²SCAN, with the dopant on that lowest site: the median over the other atoms in slices of 4 Å, against the deep atoms of Si₀.₇₅Ge₀.₂₅.", "height_over_the_boundary_A": [-29, -27, -22, -18, -14, -10, -6, -2, 2, 6, 10, 14, 17], "eV": [0.0, 0.0, 0.0, 0.0, 0.0, 0.0, -0.02, -0.02, -0.01, -0.01, -0.01, -0.02, -0.02]}, "why_null": ["For r²SCAN's segregation energy from SiO₂, HSE06's segregation energy from SiO₂, r²SCAN's partition energy, HSE06's partition energy and the lower density's energy from SiO₂: such values for the interior of SiO₂ missed measurements by 2.5 eV or more, so the calculated energies in the oxide are given only in sites."], "structures": {"about": "Cartesian positions in Å, both relaxed in r²SCAN. The doped one has the lowest site at the interface, and began from PET-MAD's relaxed structure. Atoms count from 1.", "cell": [[7.7711, 0.0, 0.0], [0.0, 7.7711, 0.0], [0.0, 0.0, 60.6034]], "boundary_z": 36.75, "held_atoms": [81, 82, 83, 84, 85, 86, 87, 88, 89, 90, 91, 92, 93, 94, 95, 96, 97, 98, 105, 108, 119, 120, 121, 122, 143, 144, 148, 149, 162], "clean": ["Si 6.078 1.898 36.127", "Si 5.504 5.897 36.236", "Si 1.533 2.021 36.239", "Si 2.359 5.740 36.272", "Ge 5.836 3.930 34.938", "Si 5.748 7.756 34.843", "Ge 1.997 7.765 35.046", "Si 1.937 3.900 34.893", "Ge 3.876 3.869 33.500", "Si 3.837 0.013 33.499", "Ge 0.017 7.734 33.572", "Si 0.004 3.924 33.527", "Si 3.872 1.922 32.124", "Si 3.852 5.846 32.146", "Si 0.005 1.953 32.203", "Si 7.770 5.821 32.138", "Si 5.842 1.911 30.825", "Si 5.811 5.859 30.816", "Si 1.918 1.970 30.807", "Si 1.929 5.806 30.785", "Ge 5.847 3.883 29.454", "Si 5.804 0.002 29.433", "Ge 1.953 0.007 29.431", "Si 1.906 3.882 29.422", "Ge 3.862 3.880 28.041", "Si 3.898 0.006 28.034", "Ge 7.741 7.770 28.027", "Si 0.003 3.886 28.028", "Si 3.880 1.925 26.657", "Si 3.880 5.846 26.668", "Si 7.759 1.962 26.656", "Si 7.761 5.809 26.655", "Si 5.819 1.923 25.308", "Si 5.818 5.848 25.312", "Si 1.935 1.964 25.314", "Si 1.938 5.807 25.317", "Ge 5.842 3.887 23.938", "Si 5.800 -0.001 23.937", "Ge 1.959 -0.001 23.943", "Si 1.917 3.886 23.939", "Ge 3.857 3.885 22.535", "Si 3.897 0.000 22.536", "Ge 7.744 7.770 22.538", "Si 0.013 3.886 22.538", "Si 3.879 1.923 21.163", "Si 3.879 5.848 21.163", "Si 7.766 1.962 21.165", "Si 7.766 5.809 21.164", "Si 5.823 1.923 19.818", "Si 5.823 5.847 19.818", "Si 1.937 1.962 19.817", "Si 1.937 5.809 19.816", "Ge 5.845 3.885 18.445", "Si 5.805 0.000 18.445", "Ge 1.959 0.000 18.444", "Si 1.919 3.885 18.444", "Ge 3.860 3.885 17.041", "Si 3.902 0.000 17.043", "Ge 7.745 0.000 17.041", "Si 0.016 3.885 17.043", "Si 3.882 1.923 15.669", "Si 3.882 5.848 15.670", "Si 7.768 1.963 15.669", "Si 7.768 5.808 15.669", "Si 5.825 1.925 14.323", "Si 5.825 5.846 14.323", "Si 1.940 1.960 14.323", "Si 1.940 5.811 14.323", "Ge 5.845 3.886 12.947", "Si 5.808 0.000 12.954", "Ge 1.960 0.000 12.947", "Si 1.923 3.885 12.955", "Ge 3.858 3.886 11.545", "Si 3.908 0.000 11.554", "Ge 7.743 0.000 11.545", "Si 0.022 3.886 11.554", "Si 3.885 1.919 10.178", "Si 3.885 5.852 10.178", "Si 7.771 1.967 10.179", "Si 7.771 5.805 10.179", "Si 5.828 1.943 8.837", "Si 5.828 5.828 8.837", "Si 1.943 1.943 8.837", "Si 1.943 5.828 8.837", "Ge 5.828 3.886 7.463", "Si 5.828 0.000 7.463", "Ge 1.943 0.000 7.463", "Si 1.943 3.886 7.463", "H 4.639 3.886 6.500", "H 7.017 3.886 6.500", "H 6.982 0.000 6.528", "H 4.674 0.000 6.528", "H 3.132 0.000 6.500", "H 0.754 0.000 6.500", "H 0.789 3.886 6.528", "H 3.097 3.886 6.528", "Si 1.679 1.050 52.481", "Si 4.828 1.709 52.430", "Si 5.708 2.618 49.634", "Si 2.192 5.309 46.961", "Si 3.246 2.500 47.759", "Si 3.583 0.050 45.852", "Si 0.408 5.369 44.372", "Si 7.330 2.585 43.674", "Si 5.673 6.697 53.103", "Si 6.471 5.452 39.114", "Si 0.848 1.687 49.644", "Si 0.660 5.864 52.518", "Si 1.592 6.128 39.198", "Si 4.865 2.544 41.708", "Si 6.780 0.115 45.520", "Si 2.473 6.893 43.010", "Si 6.314 5.527 50.450", "Si 2.009 1.757 41.981", "Si 6.105 2.251 39.030", "Si 1.358 1.457 39.128", "Si 4.096 5.524 40.944", "Si 0.080 6.860 48.335", "H 1.034 1.482 53.723", "H 5.145 3.003 53.045", "H 1.519 4.835 53.103", "H 4.683 6.057 53.972", "O 3.940 5.775 36.702", "O 4.717 2.308 48.401", "O 1.003 2.541 42.951", "O 2.837 7.581 44.433", "O 5.131 1.861 40.260", "O 1.892 7.709 39.144", "O 7.511 1.467 39.168", "O 3.085 1.431 46.548", "O 4.602 4.114 41.515", "O 1.657 0.186 42.106", "O 6.360 3.845 39.051", "O 3.552 1.943 42.427", "O 3.183 6.577 46.803", "O 2.723 5.399 40.089", "O 7.180 4.125 44.143", "O 6.387 6.038 37.602", "O 1.572 5.553 37.682", "O 1.473 5.628 43.175", "O 5.177 0.104 45.642", "O 5.400 1.847 37.623", "O 7.171 6.200 53.504", "O 1.528 7.214 52.289", "O 1.319 5.033 45.647", "O 7.261 1.541 44.912", "O 7.687 1.903 36.373", "O 5.601 0.539 53.247", "O 3.244 1.429 52.516", "O 1.869 2.241 40.446", "O 3.824 6.472 42.227", "O 2.107 2.334 48.888", "O 0.114 5.846 39.786", "O 5.560 4.151 50.108", "O 0.990 1.846 51.244", "O 6.501 6.344 49.065", "O 0.839 0.116 49.308", "O 1.996 2.160 37.808", "O 0.016 5.309 51.121", "O 6.138 2.252 42.645", "O 7.269 6.691 44.551", "O 5.406 6.317 51.535", "O 7.231 2.360 49.160", "O 7.463 7.628 46.965", "O 3.104 4.016 47.231", "O 1.102 5.622 48.117", "O 5.280 6.094 40.001", "O 5.322 1.673 50.885"], "doped": ["Si 6.071 1.921 36.089", "Si 5.487 5.856 36.213", "Si 1.535 2.035 36.200", "Si 2.377 5.703 36.254", "Ge 5.856 3.932 34.847", "Si 5.639 7.757 34.875", "Ge 2.110 7.768 35.087", "Si 1.921 3.902 34.817", "Ge 3.874 3.870 33.432", "Si 3.830 0.017 33.428", "Sn 0.029 7.706 33.532", "Si 0.008 3.918 33.417", "Si 3.871 1.927 32.041", "Si 3.849 5.843 32.066", "Si 0.009 2.014 32.045", "Si 7.772 5.730 31.956", "Si 5.827 1.921 30.708", "Si 5.789 5.841 30.692", "Si 1.938 1.980 30.684", "Si 1.953 5.786 30.656", "Ge 5.824 3.877 29.316", "Si 5.800 0.000 29.324", "Ge 1.959 0.004 29.320", "Si 1.932 3.876 29.279", "Ge 3.865 3.874 27.881", "Si 3.899 0.003 27.912", "Ge 7.742 7.768 27.917", "Si 0.003 3.883 27.912", "Si 3.883 1.912 26.518", "Si 3.883 5.850 26.531", "Si 7.760 1.958 26.537", "Si 7.763 5.808 26.536", "Si 5.826 1.916 25.176", "Si 5.824 5.849 25.182", "Si 1.932 1.957 25.184", "Si 1.936 5.808 25.187", "Ge 5.845 3.884 23.810", "Si 5.807 -0.004 23.801", "Ge 1.955 -0.004 23.808", "Si 1.917 3.883 23.811", "Ge 3.859 3.883 22.406", "Si 3.899 -0.003 22.404", "Ge 7.746 7.767 22.398", "Si 0.015 3.884 22.405", "Si 3.881 1.921 21.030", "Si 3.881 5.845 21.029", "Si 7.768 1.961 21.028", "Si 7.768 5.805 21.025", "Si 5.824 1.922 19.681", "Si 5.824 5.845 19.680", "Si 1.939 1.961 19.680", "Si 1.940 5.807 19.678", "Ge 5.845 3.884 18.304", "Si 5.806 -0.002 18.306", "Ge 1.961 -0.001 18.305", "Si 1.921 3.884 18.303", "Ge 3.861 3.884 16.898", "Si 3.903 -0.001 16.902", "Ge 7.746 -0.001 16.900", "Si 0.017 3.884 16.902", "Si 3.884 1.921 15.525", "Si 3.884 5.848 15.525", "Si 7.769 1.962 15.526", "Si 7.769 5.807 15.526", "Si 5.827 1.924 14.177", "Si 5.827 5.845 14.177", "Si 1.941 1.960 14.177", "Si 1.941 5.810 14.178", "Ge 5.846 3.885 12.799", "Si 5.809 -0.001 12.806", "Ge 1.960 -0.001 12.799", "Si 1.923 3.885 12.807", "Ge 3.858 3.885 11.396", "Si 3.908 0.000 11.404", "Ge 7.744 0.000 11.395", "Si 0.023 3.885 11.404", "Si 3.886 1.919 10.027", "Si 3.886 5.852 10.027", "Si 7.771 1.966 10.026", "Si 7.771 5.804 10.026", "Si 5.828 1.943 8.682", "Si 5.828 5.828 8.682", "Si 1.943 1.943 8.682", "Si 1.943 5.828 8.682", "Ge 5.828 3.886 7.309", "Si 5.828 0.000 7.309", "Ge 1.943 0.000 7.309", "Si 1.943 3.886 7.309", "H 4.639 3.886 6.346", "H 7.017 3.886 6.346", "H 6.982 0.000 6.374", "H 4.674 0.000 6.374", "H 3.132 0.000 6.346", "H 0.754 0.000 6.346", "H 0.789 3.886 6.374", "H 3.097 3.886 6.374", "Si 1.679 1.050 52.481", "Si 4.828 1.709 52.430", "Si 5.704 2.622 49.630", "Si 2.188 5.312 46.935", "Si 3.242 2.506 47.750", "Si 3.577 0.060 45.827", "Si 0.409 5.377 44.348", "Si 7.321 2.595 43.647", "Si 5.673 6.697 53.103", "Si 6.481 5.476 39.095", "Si 0.848 1.688 49.637", "Si 0.660 5.864 52.518", "Si 1.595 6.163 39.157", "Si 4.857 2.563 41.675", "Si 6.774 0.126 45.500", "Si 2.471 6.910 42.982", "Si 6.316 5.532 50.446", "Si 2.000 1.769 41.945", "Si 6.117 2.281 39.010", "Si 1.355 1.483 39.084", "Si 4.094 5.548 40.912", "Si 0.074 6.870 48.318", "H 1.034 1.482 53.723", "H 5.145 3.003 53.045", "H 1.519 4.835 53.103", "H 4.683 6.057 53.972", "O 3.947 5.609 36.713", "O 4.712 2.314 48.397", "O 0.992 2.545 42.920", "O 2.829 7.603 44.406", "O 5.131 1.881 40.227", "O 1.914 7.742 39.074", "O 7.507 1.464 39.125", "O 3.082 1.436 46.538", "O 4.592 4.132 41.478", "O 1.657 0.195 42.067", "O 6.413 3.865 39.081", "O 3.542 1.961 42.389", "O 3.178 6.580 46.769", "O 2.721 5.436 40.056", "O 7.177 4.137 44.112", "O 6.387 6.014 37.565", "O 1.558 5.560 37.650", "O 1.472 5.644 43.150", "O 5.170 0.112 45.614", "O 5.408 1.933 37.591", "O 7.171 6.200 53.504", "O 1.528 7.214 52.289", "O 1.322 5.027 45.618", "O 7.252 1.552 44.886", "O 7.687 1.877 36.309", "O 5.601 0.539 53.247", "O 3.244 1.429 52.516", "O 1.855 2.258 40.411", "O 3.825 6.489 42.203", "O 2.103 2.342 48.880", "O 0.116 5.916 39.755", "O 5.563 4.156 50.101", "O 0.992 1.840 51.238", "O 6.502 6.352 49.062", "O 0.843 0.119 49.290", "O 1.972 2.220 37.773", "O 0.017 5.313 51.118", "O 6.126 2.269 42.619", "O 7.273 6.700 44.538", "O 5.406 6.317 51.535", "O 7.228 2.359 49.158", "O 7.447 7.643 46.952", "O 3.099 4.021 47.220", "O 1.092 5.631 48.086", "O 5.280 6.115 39.970", "O 5.319 1.678 50.883"]}, "run_times": ["r²SCAN relaxation in our DFT code, 34 runs (168 to 336 atoms): 110 to 713 s each on 16 vCPUs (AMD EPYC, Intel Xeon).", "search of the dopant's sites with the learned potential PET-MAD (168 atoms): 688 s on 16 vCPUs (Intel Xeon).", "r²SCAN single point in our DFT code, 26 runs (2 to 336 atoms): 8 to 359 s each on 16 vCPUs (AMD EPYC, Intel Xeon).", "HSE06 single point in our DFT code, 5 runs (168 atoms): 171 to 243 s each on 32 vCPUs (AMD EPYC, Intel Xeon).", "HSE06 single point in our DFT code, 7 runs (2 to 168 atoms): 9 to 164 s each on 16 vCPUs (AMD EPYC).", "r²SCAN single point in our DFT code, 3 runs (336 atoms): 223 to 265 s each on 32 vCPUs (AMD EPYC).", "r²SCAN band edges of a bulk crystal in our DFT code, 2 runs (8 atoms): 6 to 10 s each on 16 vCPUs (AMD EPYC).", "HSE06 band edges of a bulk crystal in our DFT code (8 atoms): 12 s on 16 vCPUs (AMD EPYC)."]}